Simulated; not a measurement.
{"formula": "Sr2N2S", "space_group": "C2/c", "property": "band gap", "method": {"name": "HSE06, without phonons or spin–orbit coupling", "program": "dft", "known_error": "We have no test on such magnets, and in our tests on 44 magnetic insulators of 3d metals HSE06 missed the measured gap by 0.7 eV on average."}, "notes": ["Whether the gap is direct is judged in the zone of the magnetic cell, which is twice as large as the crystal's primitive cell and folds its bands.", "The remaining notes are on the crystal's structure and ground state.", "r²SCAN can choose the wrong magnetic order, or give one to a crystal that really has none."], "caution": "The crystal's structure or ground state is in some doubt; see the notes after the results.", "structure": {"cell": {"a": 14.06, "b": 4.204, "c": 7.16, "beta": 103.03}, "sites": [["Sr", "8f", 0.1293, 0.2182, 0.1393], ["N", "8f", 0.2268, 0.3558, 0.5317], ["S", "4e", 0, 0.7298, 0.25]], "relaxed_in": "r²SCAN", "starting_structure": "a calculated one from the Alexandria database"}, "values": {"band_gap_eV": 1.64, "gap_type": "indirect", "least_direct_gap_eV": 1.8, "sizes_of_the_largest_moments_within_atomic_spheres_μB": {"N": 0.29}}, "ground_state": {"method": "r²SCAN", "program": "dft", "energy_above_hull_meV_per_atom": 40, "band_gap_eV": 0.78, "magnetic_order": "antiferromagnetic"}, "notes_on_the_results": {"notes": ["The remaining notes are on the crystal's structure and ground state.", "In its magnetic order, a distortion shifts atoms by up to 0.02 Å, which is averaged out in the structure that is given."]}, "run_times": {"this_property": ["HSE06 single point with band energies (20 atoms, 18 k-points, bands at 8 k-points, spin-polarised): 56 s on 16 vCPUs (AMD EPYC)."]}}